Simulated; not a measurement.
{"formula": "TiTaC2", "space_group": "P4/mmm", "property": "shifts of the vibrations at Γ with pressure", "method": {"name": "harmonic modes at Γ, from force constants by perturbation theory in r²SCAN, in cells with 2% less and more volume, with the shape and atoms relaxed", "program": "The DFT code, with our own scripts for the modes and their slopes", "known_error": "In our only test on a metal, Sb, the slope was nearly twice the measured one, while in 14 insulators without moments, half of 62 measured slopes, all under 10 cm⁻¹ per GPa, were met within 0.4."}, "notes": ["A Grüneisen parameter is −d ln ν/d ln V, and a slope is that times the frequency over the bulk modulus, both at zero pressure and 0 K.", "In our tests, two codes' Grüneisen parameters differed by up to 0.15 for lines above 170 cm⁻¹, and mostly by up to 0.4 for those from 90 to 150, and none under 90 was compared.", "The k-points can move a metal's low modes far: in our tests a denser mesh raised one by half in one metal, and made a large imaginary one real in another.", "The values leave out spin–orbit coupling."], "caution": "Some of these results are doubtful; see the notes after them.", "values": {"highest_mode_slope_cm-1_per_GPa": 3.2, "highest_mode_gruneisen_parameter": 1.56, "least_gruneisen_parameter_of_modes_from_50_cm-1": 1.44, "modes": [{"frequency_cm-1": 240, "symmetry": "Eu", "allowed_in": "infrared", "gruneisen_parameter": 1.44, "slope_cm-1_per_GPa": 1.1, "kinetic_energy_and_motion": "Ti 71%, Ta 25%"}, {"frequency_cm-1": 274, "symmetry": "A2u", "allowed_in": "infrared", "gruneisen_parameter": 2.01, "slope_cm-1_per_GPa": 1.8, "kinetic_energy_and_motion": "Ti 68%, Ta 26%"}, {"frequency_cm-1": 523, "symmetry": "Eu", "allowed_in": "infrared", "gruneisen_parameter": 1.7, "slope_cm-1_per_GPa": 2.9, "kinetic_energy_and_motion": "C 90%; stretches Ti–C"}, {"frequency_cm-1": 551, "symmetry": "A2u", "allowed_in": "infrared", "gruneisen_parameter": 1.6, "slope_cm-1_per_GPa": 2.9, "kinetic_energy_and_motion": "C 87%; stretches Ti–C"}, {"frequency_cm-1": 603, "symmetry": "Eu", "allowed_in": "infrared", "gruneisen_parameter": 1.8, "slope_cm-1_per_GPa": 3.6, "kinetic_energy_and_motion": "C 97%; stretches Ta–C"}, {"frequency_cm-1": 632, "symmetry": "A2u", "allowed_in": "infrared", "gruneisen_parameter": 1.56, "slope_cm-1_per_GPa": 3.2, "kinetic_energy_and_motion": "C 97%; stretches Ta–C"}], "bulk_modulus_GPa": 304, "percent_change_of_axes_for_1_percent_of_volume": {"a": 0.34, "c": 0.33}}, "structure": {"cell": {"a": 3.115, "c": 4.391}, "sites": [["Ti", "1a", 0, 0, 0], ["Ta", "1d", 0.5, 0.5, 0.5], ["C", "1b", 0, 0, 0.5], ["C", "1c", 0.5, 0.5, 0]], "relaxed_in": "r²SCAN", "starting_structure": "an ordered model of a disordered alloy, made by putting other elements into a structure from the Materials Project or the Crystallography Open Database and relaxing it with the learned potential PET-OMat"}, "ground_state": {"method": "r²SCAN", "program": "dft", "energy_above_hull_meV_per_atom": 0, "magnetic_order": "none"}, "notes_on_the_results": {"notes": ["If it's really a metal, free electrons largely hide the infrared lines.", "A separate calculation of its harmonic spectrum, by frozen waves, found no imaginary mode at its own wavevectors."]}, "run_times": {"this_property": ["r²SCAN relaxation in a fixed cell, 5 runs (4 atoms, 4,840 k-points, 1 step): 5 to 6 s each on 16 vCPUs (AMD EPYC), summing to 27 s.", "r²SCAN DFPT Γ-point phonons with their ground state, 3 runs (4 atoms, 4,500 k-points): 1.9 to 2.4 min each on 16 vCPUs (AMD EPYC), summing to 6.2 min.", "Together these used 1.8 vCPU-hours."]}}